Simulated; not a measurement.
{"formula": "DyCu4Au", "space_group": "F-43m", "property": "Bader charges", "method": {"name": "r²SCAN, with Bader's analysis of the density", "program": "our DFT code", "known_error": "In our tests on ten compounds of lanthanides with 4f in the core, our DFT code's charge on the lanthanide was 0.03 to 0.08 e higher than VASP's, and no other element's differed by more."}, "notes": ["A Bader charge is not an oxidation state: in a salt it's usually smaller, and in an alloy it also counts how the atoms share the space.", "Our own script averages the atoms' charges, and gives any maximum of the density on a bond between two like atoms of a non-metal or metalloid to those atoms.", "Electrons between the atoms, as in an electride, count as an atom's unless the density has a maximum there.", "The values leave out spin–orbit coupling.", "The remaining notes are on the crystal's structure and ground state.", "Dy is calculated as trivalent, with its 4f electrons held in the core, so their moment and levels are left out. Its PAW file is pslibrary's, regenerated with an added f projector that was set by agreement with VASP.", "The ground state's values with spin–orbit coupling are our DFT code's without it, plus the changes that VASP finds in r²SCAN, since our DFT code can't add it with our PAW files that hold 4f electrons in the core."], "values": {"mean_charges_e": {"Dy": 1.6, "Cu": -0.19, "Au": -0.85}, "mean_basin_volumes_Å3": {"Dy": 14.7, "Cu": 12.9, "Au": 21.4}}, "structure": {"cell": {"a": 7.049}, "sites": [["Dy", "4a", 0, 0, 0], ["Cu", "16e", 0.6241, 0.6241, 0.6241], ["Au", "4c", 0.25, 0.25, 0.25]], "relaxed_in": "r²SCAN", "starting_structure": "a calculated one from the Open Quantum Materials Database"}, "ground_state": {"method": "r²SCAN", "program": "our DFT code", "energy_above_hull_meV_per_atom": 0, "magnetic_order_without_4f_moments": "none"}, "run_times": {"this_property": ["Our DFT code, r²SCAN single point with Bader charges (6 atoms, 1,024 k-points): 13 s on 4 vCPUs (AMD EPYC)."]}}